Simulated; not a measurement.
{"material": "Fd-3m LaRh₂(110) on Cmce CoGe₂(201)", "family": "joints between two conductors", "design": {"substrate": "CoGe2", "film": "LaRh2", "fit": 1}, "method": "One abrupt interface between two stoichiometric slabs in vacuum, at 0 K, with the film strained to the substrate. Each crystal was relaxed beforehand in r²SCAN+rVV10 in VASP. The learned potential PET-MAD ranked its faces and endings, and with D3 chose the arrangement, and but for a ferromagnet set the film's thinning and inner displacements and each slab's far face, which DFT holds as they are. r²SCAN+rVV10 in our DFT code (PAW, 480 eV, dipole correction) relaxed up to 6 Å on each side of the interface, and the same atoms of each slab alone, for up to three pairs of endings. The values are those of the pair with the highest work of separation less what its two cuts cost in the potential.", "check_against_measurements": {"summary": "The works were compared with published values for 30 pairs. The 6 pairs of solid elements, whose values rest on estimated surface energies, were 0.27 J/m² off (root mean square), but the 24 of a metal on a carbide, nitride or boride, mostly measured as liquid drops and then raised by 28% (the median by which the solid metals' calculated surface energies exceed their liquids' measured surface tensions), were 1.3 J/m² too high on average, and their differences hardly beat predicting none (1.15 against 1.26 J/m²). The work functions of 41 faces, nearly all of elements, were 0.31 eV off, and 0.11 eV too low on average. Works between other compounds, and the distance, are unchecked. About a fifth of the library was added after this comparison: most of its magnets, ordered alloys and semimetals, every crystal of over 24 atoms, and those with Pr, Nd or a noble gas.", "properties": {"work of separation": {"bar": "missed, with an error in a change of 1.18 J/m², against a bar of 0.45 and 1.44 for predicting no change", "least_change_taken_as_resolved": "1.45 J/m²"}, "contact potential": {"bar": "missed, with an error in a change of 0.41 eV, against a bar of 0.30 and 0.82 for predicting no change", "least_change_taken_as_resolved": "0.45 eV"}}}, "known_limit": "Where a line on other endings gives only their values, their warnings weren't printed. Such an ending may have a field, charge in its bands, next to no gap or rearranged atoms, as about half of those in a test of junctions did.", "warnings": ["Nothing tests whether the two crystals would react, or whether this interface could be grown. Other faces, endings or oxygen contents can give very different values."], "caution": "Some of these results are doubtful; see the notes after them.", "substrate": {"formula": "CoGe2", "space_group": "Cmce", "lattice_lengths_A": [10.748, 5.582, 5.584], "face": "(201)", "cells_in_the_ending": 1, "outer_planes_before_relaxing": "CoGe, CoGe₂ at 0.4 Å, Ge at 0.7 Å, CoGe at 2.1 Å", "bare_work_function_eV": 4.83}, "film": {"formula": "LaRh2", "space_group": "Fd-3m", "lattice_lengths_A": [7.628, 7.628, 7.628], "face": "(110)", "cells_in_the_ending": 1, "outer_planes_before_relaxing": "Rh₂, La₂Rh₂ at 1.3 Å, Rh₂ at 2.7 Å", "bare_work_function_eV": 3.91}, "fit": "2 cells of LaRh₂(110) on 2 of CoGe₂(201), with [1-10] along [010], in 86.5 Å² and 132 atoms; the film is strained by +3.5% and +1.6% in the plane and −2.2% along its normal", "values": {"work_of_separation_J_per_m2": 3.35, "shortest_distance_across_A": 2.4, "contact_potential_eV": -0.92}, "standard_errors": {}, "definitions": {"work_of_separation_J_per_m2": "The energy to part the interface into two relaxed slabs, with the film still strained.", "shortest_distance_across_A": "The shortest distance between an atom of the substrate and one of the film.", "contact_potential_eV": "The film's work function less the substrate's, on the bare faces that join."}, "search": ["the learned potential PET-MAD, with D3's dispersion, relaxed 32 placings of 3 pairs of endings, and has a work of separation of 3.39 J/m² for this one", "CoGe₂ ends, before relaxing and in one cell of its face, in CoGe, CoGe₂ at 0.4 Å, Ge at 0.7 Å, CoGe at 2.1 Å", "LaRh₂ ends, before relaxing and in one cell of its face, in Rh₂, La₂Rh₂ at 1.3 Å, Rh₂ at 2.7 Å"], "other_endings": ["in the same DFT with LaRh₂ ending in Rh, La₂Rh₂ at 1.3 Å, Rh₂ at 2.7 Å, which ranks 0.28 J/m² behind: contact potential −1.25 eV and work of separation 3.03 J/m²", "in the same DFT with LaRh₂ ending in La₂Rh₂, Rh₂ at 1.3 Å, La₂Rh₂ at 2.7 Å, which ranks 0.83 J/m² behind: contact potential −1.86 eV and work of separation 2.52 J/m²"], "bonding": "shortest distance across 2.40 Å (Rh–Ge, the film's atom first); contacts within 1.17 times their covalent radii and 0.7 Å of both atoms' shortest: Rh–Ge 23.1 per nm² at 2.40–3.00 Å, Rh–Co 4.6 per nm² at 2.65–2.71 Å, La–Ge 4.6 per nm² at 3.08–3.23 Å, La–Co 2.3 per nm² at 3.16–3.27 Å", "structure": {"cell_A": [[5.582, 0.0, 0.0], [0.0, 15.5, 0.0], [0.0, 0.0, 38.4]], "symbols": "Ge Co Ge Ge Co Ge Ge Co Ge Ge Co Ge Ge Co Ge Ge Co Ge Ge Co Ge Ge Co Ge Ge Co Ge Ge Co Ge Ge Co Ge Ge Co Ge Ge Co Ge Ge Co Ge Ge Co Ge Ge Co Ge Ge Co Ge Ge Co Ge Ge Co Ge Ge Co Ge Ge Co Ge Ge Co Ge Ge Co Ge Ge Co Ge La La Rh Rh Rh Rh La La Rh Rh Rh Rh La La Rh Rh Rh Rh La La Rh Rh Rh Rh La La Rh Rh Rh Rh La La Rh Rh Rh Rh La La Rh Rh Rh Rh La La Rh Rh Rh Rh La La Rh Rh Rh Rh La La Rh Rh Rh Rh", "substrate_atoms": 72, "positions_from_the_learned_potential_A": [[1.52, 4.34, 7.47], [0.05, 2.55, 7.8], [4.19, 0.6, 7.7], [1.39, 0.56, 7.74], [2.77, 6.34, 7.9], [4.48, 4.68, 7.95], [0.82, 6.12, 9.26], [2.78, 4.53, 9.69], [4.18, 2.55, 9.66], [1.43, 2.55, 9.68], [2.79, 0.57, 9.8], [3.66, 6.81, 10.01], [4.71, 0.32, 11.27], [5.58, 6.55, 11.57], [4.17, 4.56, 11.62], [1.37, 4.58, 11.62], [5.57, 2.58, 11.66], [1.91, 1.08, 11.98], [3.65, 2.39, 13.21], [5.58, 0.83, 13.49], [4.2, 6.59, 13.54], [1.36, 6.6, 13.55], [2.81, 4.62, 13.66], [0.84, 3.07, 13.95], [4.67, 4.33, 15.25], [2.58, 2.93, 15.58], [1.26, 0.54, 15.51], [3.95, 0.91, 15.33], [5.46, 6.6, 15.58], [2.11, 5.49, 15.84], [4.98, 6.47, 17.95], [0.51, 4.43, 17.16], [1.23, 2.19, 17.46], [4.17, 2.7, 17.38], [5.13, 0.3, 17.19], [2.14, 5.84, 18.42], [4.31, 12.09, 7.47], [2.84, 10.3, 7.8], [1.4, 8.35, 7.7], [4.18, 8.31, 7.74], [5.56, 14.09, 7.9], [1.69, 12.43, 7.95], [3.61, 13.87, 9.26], [5.57, 12.28, 9.69], [1.39, 10.3, 9.66], [4.22, 10.3, 9.68], [0.0, 8.32, 9.8], [0.87, 14.56, 10.01], [1.91, 8.07, 11.27], [2.78, 14.3, 11.57], [1.38, 12.31, 11.62], [4.16, 12.33, 11.62], [2.78, 10.33, 11.66], [4.7, 8.83, 11.98], [0.91, 10.06, 13.2], [2.81, 8.59, 13.47], [1.43, 14.31, 13.54], [4.24, 14.29, 13.55], [0.02, 12.34, 13.57], [3.7, 10.85, 13.91], [1.87, 12.18, 15.03], [0.14, 10.59, 15.42], [4.32, 8.68, 15.41], [1.43, 8.5, 15.53], [3.03, 14.27, 15.59], [4.38, 12.36, 16.22], [0.56, 13.77, 18.04], [2.16, 12.15, 17.27], [3.03, 9.95, 17.74], [0.42, 10.32, 17.72], [3.09, 7.58, 17.0], [3.29, 14.34, 18.01], [4.39, 8.87, 30.9], [1.6, 11.38, 30.93], [3.01, 6.23, 30.69], [0.22, 6.22, 30.69], [1.6, 8.21, 29.67], [4.4, 4.25, 29.67], [1.6, 5.3, 28.18], [4.39, 7.16, 28.18], [0.21, 10.11, 28.37], [2.99, 10.11, 28.37], [4.39, 4.27, 27.03], [1.6, 8.19, 27.03], [4.39, 9.17, 25.67], [1.6, 11.04, 25.67], [2.99, 6.23, 25.67], [0.21, 6.23, 25.67], [1.6, 8.17, 24.35], [4.39, 4.29, 24.35], [1.66, 5.28, 23.05], [4.46, 7.18, 23.09], [0.19, 10.11, 23.04], [3.0, 10.09, 23.04], [4.44, 4.26, 21.71], [1.58, 8.24, 21.7], [4.43, 8.96, 20.29], [1.69, 11.27, 20.37], [3.02, 6.28, 20.63], [0.22, 6.25, 20.31], [1.54, 8.31, 18.99], [4.22, 4.38, 19.11], [4.39, 1.12, 30.9], [1.6, 3.63, 30.93], [3.01, 13.98, 30.69], [0.22, 13.97, 30.69], [1.6, 0.46, 29.67], [4.4, 12.0, 29.67], [1.6, 13.05, 28.18], [4.39, 14.91, 28.18], [0.21, 2.36, 28.37], [2.99, 2.36, 28.37], [4.39, 12.02, 27.03], [1.6, 0.44, 27.03], [4.39, 1.42, 25.67], [1.6, 3.29, 25.67], [2.99, 13.98, 25.67], [0.21, 13.98, 25.67], [1.6, 0.42, 24.35], [4.39, 12.04, 24.35], [1.55, 13.06, 23.11], [4.35, 14.96, 23.02], [0.2, 2.34, 23.0], [3.01, 2.34, 22.98], [4.38, 11.99, 21.68], [1.58, 0.41, 21.7], [4.36, 1.16, 20.12], [1.52, 3.39, 20.31], [3.02, 13.97, 20.41], [0.19, 13.91, 20.48], [1.5, 0.38, 19.07], [4.4, 11.96, 18.83]], "relaxed_positions_A": [[1.52, 4.34, 7.47], [0.05, 2.55, 7.8], [4.19, 0.6, 7.7], [1.39, 0.56, 7.74], [2.77, 6.34, 7.9], [4.48, 4.68, 7.95], [0.82, 6.12, 9.26], [2.78, 4.53, 9.69], [4.18, 2.55, 9.66], [1.43, 2.55, 9.68], [2.79, 0.57, 9.8], [3.66, 6.81, 10.01], [4.71, 0.32, 11.27], [5.58, 6.55, 11.57], [4.17, 4.56, 11.62], [1.37, 4.58, 11.62], [5.57, 2.58, 11.66], [1.91, 1.08, 11.98], [3.65, 2.39, 13.22], [5.56, 0.83, 13.49], [4.18, 6.57, 13.53], [1.36, 6.57, 13.55], [2.81, 4.6, 13.71], [0.84, 3.07, 13.96], [4.66, 4.3, 15.28], [2.59, 2.86, 15.59], [1.29, 0.55, 15.52], [3.98, 0.88, 15.33], [5.42, 6.56, 15.61], [2.08, 5.49, 15.87], [4.98, 6.47, 17.99], [0.5, 4.42, 17.22], [1.23, 2.19, 17.5], [4.15, 2.65, 17.39], [5.13, 0.29, 17.21], [2.13, 5.83, 18.45], [4.31, 12.09, 7.47], [2.84, 10.3, 7.8], [1.4, 8.35, 7.7], [4.18, 8.31, 7.74], [5.56, 14.09, 7.9], [1.69, 12.43, 7.95], [3.61, 13.87, 9.26], [5.57, 12.28, 9.69], [1.39, 10.3, 9.66], [4.22, 10.3, 9.68], [0.0, 8.32, 9.8], [0.87, 14.56, 10.01], [1.91, 8.07, 11.27], [2.78, 14.3, 11.57], [1.38, 12.31, 11.62], [4.16, 12.33, 11.62], [2.78, 10.33, 11.66], [4.7, 8.83, 11.98], [0.91, 10.05, 13.21], [2.81, 8.59, 13.47], [1.44, 14.3, 13.56], [4.24, 14.27, 13.54], [0.02, 12.3, 13.63], [3.69, 10.84, 13.91], [1.87, 12.17, 15.06], [0.12, 10.53, 15.45], [4.29, 8.63, 15.4], [1.42, 8.45, 15.51], [3.03, 14.25, 15.61], [4.4, 12.36, 16.2], [0.58, 13.77, 18.03], [2.21, 12.15, 17.29], [3.02, 9.92, 17.77], [0.43, 10.3, 17.75], [3.08, 7.55, 17.03], [3.3, 14.36, 18.01], [4.39, 8.86, 30.9], [1.6, 11.37, 30.93], [3.01, 6.23, 30.69], [0.22, 6.21, 30.69], [1.6, 8.2, 29.68], [4.4, 4.24, 29.67], [1.6, 5.3, 28.18], [4.39, 7.15, 28.18], [0.21, 10.1, 28.37], [3.0, 10.1, 28.37], [4.39, 4.26, 27.03], [1.6, 8.18, 27.03], [4.39, 9.16, 25.67], [1.6, 11.03, 25.67], [2.99, 6.23, 25.67], [0.21, 6.22, 25.67], [1.6, 8.16, 24.35], [4.39, 4.28, 24.35], [1.66, 5.27, 23.07], [4.47, 7.18, 23.12], [0.21, 10.11, 23.06], [3.01, 10.08, 23.05], [4.47, 4.27, 21.76], [1.58, 8.23, 21.73], [4.43, 8.97, 20.34], [1.7, 11.26, 20.39], [3.03, 6.27, 20.63], [0.23, 6.22, 20.34], [1.53, 8.31, 19.03], [4.23, 4.34, 19.14], [4.39, 1.11, 30.9], [1.6, 3.62, 30.93], [3.01, 13.98, 30.69], [0.22, 13.96, 30.69], [1.6, 0.45, 29.68], [4.4, 11.99, 29.67], [1.6, 13.05, 28.18], [4.39, 14.9, 28.18], [0.21, 2.35, 28.37], [3.0, 2.35, 28.37], [4.39, 12.01, 27.03], [1.6, 0.43, 27.03], [4.39, 1.41, 25.67], [1.6, 3.28, 25.67], [2.99, 13.98, 25.67], [0.21, 13.97, 25.67], [1.6, 0.41, 24.35], [4.39, 12.03, 24.35], [1.58, 13.03, 23.12], [4.37, 14.93, 23.04], [0.21, 2.32, 23.01], [3.02, 2.33, 23.0], [4.39, 11.97, 21.7], [1.6, 0.37, 21.74], [4.37, 1.15, 20.16], [1.55, 3.35, 20.39], [3.04, 13.96, 20.41], [0.24, 13.86, 20.48], [1.47, 0.37, 19.12], [4.41, 11.96, 18.85]], "largest_force_eV_per_A": 0.029}, "notes_on_the_results": {"warnings": ["The interface has rearranged, moving an atom of Ge in CoGe₂ by 1.9 Å. The work includes that, and another search could end elsewhere."]}, "run_times": ["structure search with the learned potential PET-MAD and D3 (132 atoms): 579 s on 16 vCPUs (AMD EPYC).", "r²SCAN+rVV10 relaxation of a slab in our DFT code, 7 runs (60 to 132 atoms): 160 to 622 s each on 16 vCPUs (AMD EPYC, Intel Xeon).", "r²SCAN+rVV10 single point of a slab in our DFT code, 7 runs (60 to 132 atoms): 64 to 394 s each on 16 vCPUs (AMD EPYC, Intel Xeon)."]}